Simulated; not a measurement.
{"series": "CH2C(CH)N* → CH2CN* + CH*, on the clean faces of conductors", "what_changes": "the face", "about": "These values are gathered from the members' own records, and the series may have further members that aren't given here. A pair of members is compared in the methods that have both. The methods disagree on it if two put it in opposite orders, each by more than any stated margin, and it's otherwise too close to tell if one is within that margin. Signs are counted likewise. A percentage is null where the mean size is within the margin. Agreement between methods doesn't show that they're right.", "quantities": [{"quantity": "the reaction's energy, in eV", "methods_and_checks": ["Plane-wave PAW DFT. rev-vdW-DF2 made the structures and vibrations, from starts that learned potentials proposed, and r²SCAN+rVV10, optB88-vdW and RPBE are single points on those structures. optB88-vdW is close kin to rev-vdW-DF2, so their agreement shows little, and RPBE has no dispersion, so it binds large fragments too weakly. A star marks what is adsorbed. Each fragment is alone in its cell on a clean face, where a film that grows is crowded and rough. Energies are electronic, with no zero-point energy unless they say so. Against 9 binding energies of H, O and small molecules on Ru, Rh and Ir, derived from measurements, the mean absolute error was 0.33 eV (29% of the mean size) in rev-vdW-DF2, 0.49 (43%) in r²SCAN+rVV10, 0.33 (29%) in optB88-vdW and 0.29 (25%) in RPBE. In rev-vdW-DF2, all of them were too strong. RPBE's error is mostly that of NH₃ and two alkanes, which it binds too weakly or not at all. In rev-vdW-DF2, 7 differences between them of over 0.2 eV (0.61 on average) were 25% off, and 100% had the right sign. So rev-vdW-DF2 missed our pass mark (0.2 eV and 25%, with differences under 50% off and 85% right in sign). Trends between faces are barely tested. No measured case had a halogen, a precursor or a large ligand, or was on Mo or a compound."], "members": [{"member": "TaSi₂(10-12)", "rev-vdW-DF2": 0.25, "r²SCAN+rVV10": 0.3, "optB88-vdW": 0.21, "RPBE": 0.18}, {"member": "η₂-CuAl(001)", "note": "CH2C(CH)N* moves an atom of the slab by 0.76 Å, so it doesn't simply lie on the face as that was cut.", "rev-vdW-DF2": -0.06, "r²SCAN+rVV10": -0.32, "optB88-vdW": -0.08, "RPBE": -0.31}], "agreement": {"margin": 0.05, "all methods but RPBE": {"on_each_member's_sign": {"agree": 2, "disagree": 0}, "on_each_pair's_order": {"agree": 1, "disagree": 0}}, "all methods": {"on_each_member's_sign": {"agree": 2, "disagree": 0}, "on_each_pair's_order": {"agree": 1, "disagree": 0}}, "r²SCAN+rVV10 against rev-vdW-DF2": {"on_each_member's_sign": {"agree": 2, "disagree": 0}, "on_each_pair's_order": {"agree": 1, "disagree": 0}, "mean_difference": -0.105, "mean_absolute_difference_as_percent_of_the_mean_size": 100.0, "mean_absolute_difference_in_changes_between_members_as_percent_of_their_mean_size": 100.0}, "optB88-vdW against rev-vdW-DF2": {"on_each_member's_sign": {"agree": 2, "disagree": 0}, "on_each_pair's_order": {"agree": 1, "disagree": 0}, "mean_difference": -0.03, "mean_absolute_difference_as_percent_of_the_mean_size": 19.4, "mean_absolute_difference_in_changes_between_members_as_percent_of_their_mean_size": 6.5}, "RPBE against rev-vdW-DF2": {"on_each_member's_sign": {"agree": 2, "disagree": 0}, "on_each_pair's_order": {"agree": 1, "disagree": 0}, "mean_difference": -0.16, "mean_absolute_difference_as_percent_of_the_mean_size": 103.2, "mean_absolute_difference_in_changes_between_members_as_percent_of_their_mean_size": 58.1}}}, {"quantity": "the barrier, as the rise from the reactants to the highest of them, the top and the products, in eV", "methods_and_checks": ["Plane-wave PAW DFT. rev-vdW-DF2 made the structures and vibrations, from starts that learned potentials proposed, and r²SCAN+rVV10, optB88-vdW and RPBE are single points on those structures. optB88-vdW is close kin to rev-vdW-DF2, so their agreement shows little, and RPBE has no dispersion, so it binds large fragments too weakly. A star marks what is adsorbed. Each fragment is alone in its cell on a clean face, where a film that grows is crowded and rough. Energies are electronic, with no zero-point energy unless they say so. Against 15 barriers of small molecules on Ru, Rh, Ir and NiAl, derived from measurements (three are those of functionals that match molecular beams, one of them RPBE), the mean absolute error was 0.41 eV (46% of the mean size) in rev-vdW-DF2, 0.50 (55%) in r²SCAN+rVV10, 0.35 (39%) in optB88-vdW and 0.16 (18%) in RPBE. On average rev-vdW-DF2 put the 7 from the gas 0.56 eV (77%) too low, the 5 splittings on the surface 0.29 eV (31%) too low and the 3 recombinations 0.28 eV (22%) too high. In rev-vdW-DF2, 29 differences between them of over 0.2 eV (0.87 on average) were 58% off, and 86% had the right sign. So rev-vdW-DF2 missed our pass mark (0.2 eV and 25%, with differences under 50% off and 85% right in sign). RPBE met it. Trends between faces are barely tested. No measured case had a halogen, a precursor or a large ligand, or was on Mo or a silicide."], "members": [{"member": "TaSi₂(10-12)", "rev-vdW-DF2": 0.76, "r²SCAN+rVV10": 0.75, "optB88-vdW": 0.78, "RPBE": 0.75}, {"member": "η₂-CuAl(001)", "note": "CH2C(CH)N* moves an atom of the slab by 0.76 Å, so it doesn't simply lie on the face as that was cut.", "rev-vdW-DF2": 1.42, "r²SCAN+rVV10": 1.35, "optB88-vdW": 1.42, "RPBE": 1.4}], "agreement": {"margin": 0.05, "all methods but RPBE": {"on_each_member's_sign": {"agree": 2, "disagree": 0}, "on_each_pair's_order": {"agree": 1, "disagree": 0}}, "all methods": {"on_each_member's_sign": {"agree": 2, "disagree": 0}, "on_each_pair's_order": {"agree": 1, "disagree": 0}}, "r²SCAN+rVV10 against rev-vdW-DF2": {"on_each_member's_sign": {"agree": 2, "disagree": 0}, "on_each_pair's_order": {"agree": 1, "disagree": 0}, "mean_difference": -0.04, "mean_absolute_difference_as_percent_of_the_mean_size": 3.7, "mean_absolute_difference_in_changes_between_members_as_percent_of_their_mean_size": 9.1}, "optB88-vdW against rev-vdW-DF2": {"on_each_member's_sign": {"agree": 2, "disagree": 0}, "on_each_pair's_order": {"agree": 1, "disagree": 0}, "mean_difference": 0.01, "mean_absolute_difference_as_percent_of_the_mean_size": 0.9, "mean_absolute_difference_in_changes_between_members_as_percent_of_their_mean_size": 3.0}, "RPBE against rev-vdW-DF2": {"on_each_member's_sign": {"agree": 2, "disagree": 0}, "on_each_pair's_order": {"agree": 1, "disagree": 0}, "mean_difference": -0.015, "mean_absolute_difference_as_percent_of_the_mean_size": 1.4, "mean_absolute_difference_in_changes_between_members_as_percent_of_their_mean_size": 1.5}}}]}